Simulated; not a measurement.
{"step": "Ru(C6H6)(chd)* → Ru(cyclo[CCHCHCHCHCH])(chd)* + H*", "covered_by": "CO*, 6 in the cell, or 3.8 a nm²", "abbreviations": {"chd": "1,3-cyclohexadiene, C6H8", "C6H6": "benzene, C6H6"}, "face": "Ru(0001)", "about": "Part of a network of reactions for the thermal atomic layer deposition of Ru on itself. The slab was cut from the crystal at rev-vdW-DF2's lattice (a = 2.711, c = 4.276 Å), and is 6.4 Å thick, with its lowest 50% of atoms held. In rev-vdW-DF2's tests of this slab with Cl, CO and an adatom, a finer k-mesh than the energies' moved an energy of adsorption by up to 0.01 eV (0.5%), a wider cell (where the site was the same) by 0.01 eV (0.6%), and more held layers by 0.07 eV (3.3%), where the percentages are of those energies' mean size.", "method": "Plane-wave PAW DFT in our DFT code. rev-vdW-DF2 made the structures and vibrations, from starts that learned potentials proposed, and r²SCAN+rVV10, optB88-vdW and RPBE are single points on those structures. optB88-vdW is close kin to rev-vdW-DF2, so their agreement shows little. RPBE has no dispersion, so it binds large fragments too weakly, to the slab and to each other. A star marks what is adsorbed. Energies are electronic, with no zero-point energy unless they say so. PET-MAD ran with D3 dispersion. The slab is Ru100, with its lowest 50 atoms held, in a cell of 1.59 nm² by 27.5 Å, with a dipole correction. Its k-mesh is 2×2 shifted for structures and 3×3 shifted for energies, which are extrapolated from a Gaussian smearing of 0.2 eV. Each energy had a search for lower electronic states. rev-vdW-DF2's also tested for a magnet, and the other methods have spin only where it found one. In a bond or a structure the slab's atoms are marked (s) and the layer's (l), and z is from the slab's highest atom under the layer alone. Atoms count as bonded within 1.22 times the sum of their covalent radii plus 0.1 Å, and hollows of different stacking aren't told apart. Wavenumbers are with the slab held still, so by the reduced mass the stretch of a bond to one of its atoms is too low, by up to about half where that atom is much the lighter. The layer is held still too, so the stretch of a heavy atom's bond to one of its light atoms can be several times too low. The layer's copies are spectators, and whatever the equation names is added to them. Every structure has that same count, which stay whole on the slab but are arranged anew, and its energy is taken against the layer alone, as its own search arranged it, which needn't be the lowest way. What is added can squeeze the spectators into the rest of a small cell, which can cost more than on a wide face at this coverage. Only a metal atom that is added, bare or in a complex, may bond to spectators, and not if one of its ligands is their like. Any other bond to one counts as another species, and so as another step. Whether such a layer would form, or last at a process's temperature, isn't tested here. Each reactant and product is at its lowest found, in a cell of its own with the whole layer. But Ru(C6H6)(chd)* was sought by landing the free molecule, so a lower form may lie behind a barrier. A path may pass through such a form, and the values still count from the given one.", "the_layer_alone_in_rev-vdW-DF2": {"copies_by_their_bonds": {"C to 1 Ru": 6}}, "search": "The learned potential PET-MAD began 18 scans and 40 guesses with the bonds half made, tried tops in 64 further arrangements of the spectators, and refined the lowest. DFT tried 3 of its lowest paths, and a lower one may exist. Moves between sites, of the spectators too, are taken to be faster than the step.", "known_errors": ["Against 15 barriers of small molecules on Ru, Rh, Ir and NiAl, derived from measurements (three are those of functionals that match molecular beams, one of them RPBE), the mean absolute error was 0.41 eV (46% of the mean size) in rev-vdW-DF2, 0.50 (55%) in r²SCAN+rVV10, 0.35 (39%) in optB88-vdW and 0.16 (18%) in RPBE. On average rev-vdW-DF2 put the 7 from the gas 0.56 eV (77%) too low, the 5 splittings on the surface 0.29 eV (31%) too low and the 3 recombinations 0.28 eV (22%) too high. In rev-vdW-DF2, 29 differences between them of over 0.2 eV (0.87 on average) were 58% off, and 86% had the right sign. So rev-vdW-DF2 missed our pass mark (0.2 eV and 25%, with differences under 50% off and 85% right in sign). RPBE met it. Trends between faces are barely tested. No measured case had a halogen, a precursor or a large ligand, or was on Mo or a silicide.", "In all 26 whole reactions that were checked against tabulated enthalpies (of metal halides, carbonyls and RuO₄), all four methods put the way from the gaseous precursor to the film too far uphill, by a mean 1.6 to 1.9 eV a molecule (47% to 57% of the mean size). Their spread doesn't show this error, and how it's shared among the steps is unknown.", "That check is of clean faces. Among spectators only two values were checked, water's binding among O on Ru and CO's barrier to burning among O on Rh (with 0.44 of a layer, against the measured 0.5), and the mean absolute error was 0.18 eV (20% of the mean size) in rev-vdW-DF2, 0.33 (37%) in r²SCAN+rVV10, 0.18 (21%) in optB88-vdW and 0.27 (30%) in RPBE. These are too few for a pass.", "A lower arrangement may exist. A fragment that is no step's reactant has seldom had such a start.", "Of 161 random states and tops on covered faces, a search twice as long from another seed found one lower by over 0.1 eV for 29 (18%), by 1.12 eV at most, and only a higher one for 25. It found one for 1 of the 2 that had none.", "In 14 random cases with no spin in the narrower cells, VASP's r²SCAN+rVV10 gave the saddles' heights over their two ends within 0.008 eV of this program's on average (1.0% of their mean size), and 0.04 eV at worst."], "outcome": "The top is a saddle that was converged on DFT's forces, with a negative curvature along its mode. DFT relaxations from its two sides gave the structures before and after it. Those could stop at 0.05 eV/Å, so either may be a shelf and no true minimum.", "top_above_the_reactants_eV": {"covered": {"rev-vdW-DF2": 0.92, "r²SCAN+rVV10": 1.02, "optB88-vdW": 0.92, "RPBE": 0.67, "range": "0.35 eV, 40% of their mean size (0.10 eV without RPBE)"}, "clean": {"rev-vdW-DF2": 0.69, "r²SCAN+rVV10": 0.74, "optB88-vdW": 0.68, "RPBE": 0.53}}, "top_above_the_free_molecule_eV": {"covered": {"rev-vdW-DF2": -1.1, "r²SCAN+rVV10": -1.4, "optB88-vdW": -1.08, "RPBE": 0.87, "range": "2.27 eV, 204% of their mean size (0.32 eV without RPBE)", "signs": "differ, but only by RPBE's"}, "clean": {"rev-vdW-DF2": -1.06, "r²SCAN+rVV10": -1.41, "optB88-vdW": -0.97, "RPBE": 0.73}}, "top_above_the_products_eV": {"covered": {"rev-vdW-DF2": 3.24, "r²SCAN+rVV10": 3.4, "optB88-vdW": 3.11, "RPBE": 1.77, "range": "1.63 eV, 57% of their mean size (0.29 eV without RPBE)"}, "clean": {"rev-vdW-DF2": 3.17, "r²SCAN+rVV10": 3.32, "optB88-vdW": 3.11, "RPBE": 2.28}}, "reaction_energy_eV": {"covered": {"rev-vdW-DF2": -2.31, "r²SCAN+rVV10": -2.38, "optB88-vdW": -2.2, "RPBE": -1.1, "range": "1.28 eV, 64% of their mean size (0.18 eV without RPBE)", "signs": "agree"}, "clean": {"rev-vdW-DF2": -2.48, "r²SCAN+rVV10": -2.58, "optB88-vdW": -2.43, "RPBE": -1.74}}, "rise_of_the_top_from_the_clean_face_eV": {"rev-vdW-DF2": -0.04, "r²SCAN+rVV10": 0.01, "optB88-vdW": -0.11, "RPBE": 0.13, "range": "0.24 eV, of values near zero (0.12 eV without RPBE)", "signs": "differ, but only by RPBE's"}, "rates": {"about": "By transition-state theory, at kT/h over the highest in free energy of the top and the two sides, with no tunnelling, diffusion or count of equivalent paths. Where two fragments meet, a constant is per site, and is to be multiplied by both coverages. The adsorbate's atoms vibrate harmonically on a rigid slab, with imaginary modes and those under 50 cm⁻¹ raised to that, which understates the entropy of what is loosely bound. They leave out the layer's own vibrations and the entropy of its arrangements.", "°C": [200, 300, 400], "forward": {"rev-vdW-DF2_zero_point_change_to_the_top_eV": -0.14, "rev-vdW-DF2_prefactor_over_the_top_at_300_°C_per_s": "1.4e+13", "log10_rate_constant_per_s": {"rev-vdW-DF2": [4.8, 6.3, 7.4], "r²SCAN+rVV10": [3.7, 5.4, 6.6], "optB88-vdW": [4.8, 6.4, 7.4], "RPBE": [7.4, 8.5, 9.2], "range": [3.7, 3.1, 2.6], "range_without_RPBE": [1.1, 1.0, 0.8]}}, "backward": {"rev-vdW-DF2_zero_point_change_to_the_top_eV": 0.01, "rev-vdW-DF2_prefactor_over_the_top_at_300_°C_per_s": "5.0e+13", "log10_rate_constant_per_s": {"rev-vdW-DF2": [-21.0, -14.9, -10.6], "r²SCAN+rVV10": [-22.7, -16.3, -11.8], "optB88-vdW": [-19.7, -13.8, -9.7], "RPBE": [-5.4, -2.0, 0.4], "range": [17.3, 14.3, 12.2], "range_without_RPBE": [3.0, 2.5, 2.1]}}, "from_the_gas": {"about": "Of an ideal gas that is trapped at every collision, and then either leaves or takes this step, on 15 sites a nm². It assumes a free way to where the path begins, which may be a ready hole in the layer, so the real chance may be orders of magnitude lower.", "collisions_per_site_and_s_at_10_Pa": [5000.0, 4600.0, 4200.0], "log10_chance_per_collision_if_the_way_in_is_free": {"rev-vdW-DF2": [0.0, 0.0, 0.0], "r²SCAN+rVV10": [0.0, 0.0, 0.0], "optB88-vdW": [0.0, 0.0, 0.0], "RPBE": [-12.9, -11.4, -10.3], "range": [12.9, 11.4, 10.3], "range_without_RPBE": [0.0, 0.0, 0.0]}}}, "in_rev-vdW-DF2": {"apart": {"Ru(C6H6)(chd)*": "C to 1 Ru (×5)", "Ru(cyclo[CCHCHCHCHCH])(chd)*": "Ru to 3 Ru; C to 1 Ru (×6)", "H*": "H to 3 Ru"}, "along_the_path": {"before": {"eV_against_the_top_on_the_structures_mesh": -0.9, "parting_C26–H27_Å": 1.1, "bonded": "C to 1 Ru (×5)"}, "top": {"eV_against_the_top_on_the_structures_mesh": 0.0, "parting_C26–H27_Å": 1.57, "bonded": "C to 1 Ru (×2); C to 3 Ru; H to 1 Ru"}, "after": {"eV_against_the_top_on_the_structures_mesh": -0.6, "parting_C26–H27_Å": 2.63, "bonded": "C to 1 Ru (×2); C to 3 Ru; H to 3 Ru"}}, "at_the_top": {"bonds_to_the_slab_Å": {"C16–Ru(s)": [2.3], "C24–Ru(s)": [2.35], "C26–Ru(s)": [2.09, 2.41, 2.52], "H27–Ru(s)": [1.67]}, "own_bonds_Å": {"Ru1–C2": 2.15, "Ru1–C4": 2.15, "C2–C4": 1.43, "Ru1–C6": 2.17, "C4–C6": 1.44, "C6–C8": 1.52, "C8–C11": 1.54, "Ru1–C14": 2.18, "C2–C14": 1.43, "C11–C14": 1.52, "Ru1–C16": 2.22, "Ru1–C18": 2.21, "C16–C18": 1.45, "Ru1–C20": 2.26, "C18–C20": 1.41, "Ru1–C22": 2.19, "C20–C22": 1.43, "Ru1–C24": 2.24, "C22–C24": 1.44, "Ru1–C26": 2.34, "C16–C26": 1.48, "C24–C26": 1.47}, "bader_charge_e": -0.0, "bader_charges_e": {"Ru1": 0.65, "C2": -0.1, "C4": -0.11, "C6": -0.11, "C8": 0.06, "C11": 0.06, "C14": -0.1, "C16": -0.21, "C18": -0.08, "C20": -0.07, "C22": -0.09, "C24": -0.18, "C26": -0.26}, "work_function_eV": {"the_layer_alone": 5.92, "with_it": 4.89}, "wavenumbers_cm-1": "806i 31 42 48 60 71 103 116 141 158 192 251 299 336 355 363 390 419 421 449 497 517 538 552 582 605 613 735 763 784 818 826 835 845 866 880 886 897 912 929 949 968 988 992 999 1007 1054 1100 1105 1112 1127 1162 1165 1222 1243 1276 1300 1315 1335 1341 1387 1409 1412 1417 1439 1441 1451 1773 2906 2919 2960 2978 2984 3009 3023 3030 3068 3084 3084 3095 3111", "to_the_nearest_spectators_Å": ["H25–C(l) 2.63", "H27–C(l) 2.79", "H21–O(l) 2.83"], "structure_Å": "Ru1 0.00 0.00 3.96; C2 0.83 1.41 5.36; H3 1.70 2.01 5.09; C4 -0.50 1.81 5.01; H5 -0.69 2.74 4.46; C6 -1.51 0.83 5.29; H7 -2.50 1.01 4.85; C8 -1.51 0.08 6.61; H9 -1.96 0.72 7.39; H10 -2.17 -0.79 6.52; C11 -0.09 -0.34 6.99; H12 0.21 0.08 7.97; H13 -0.02 -1.44 7.11; C14 0.91 0.10 5.94; H15 1.91 -0.33 6.03; C16 -1.19 -0.39 2.14; H17 -2.12 0.20 2.12; C18 -1.17 -1.59 2.95; H19 -2.11 -2.03 3.28; C20 0.07 -2.17 3.33; H21 0.08 -3.06 3.95; C22 1.29 -1.50 3.03; H23 2.23 -1.87 3.43; C24 1.31 -0.33 2.18; H25 2.22 0.28 2.16; C26 0.06 0.22 1.64; H27 -0.13 1.78 1.64; Ru(s) -1.19 -0.88 -0.10; Ru(s) 1.53 -0.87 -0.10; Ru(s) 0.14 1.52 0.01; C(l) 4.54 -0.93 1.85; C(l) 1.66 3.91 1.88; O(l) -1.21 -5.42 3.05"}}, "notes": ["Some of the clean face's values are from a cell of another width.", "In RPBE the reactant lies above the free molecule at this structure, so barriers and rates from that state mean little there."], "doubts": ["The barrier to getting through the layer from the gas has no estimate here, and may be what limits this step.", "Some of these results are doubtful; see the notes after them."], "notes_on_the_results": {"doubts": ["Ru(cyclo[CCHCHCHCHCH])(chd)* has a ring that lies on the surface, and holds its Ru by only one carbon, so it's well on the way to splitting.", "Ru(cyclo[CCHCHCHCHCH])(chd)* on the clean face has a ring that lies on the slab, and holds its Ru by only one carbon, so it's well on the way to splitting."]}, "run_times": ["a search for a fragment's layers with the learned potential PET-MAD (162 atoms): 6,387 s on 16 vCPUs (Intel Xeon).", "anneals by molecular dynamics, and relaxations with a learned potential, and not DFT (112 atoms): 91 s on one shared H100.", "relaxations with a learned potential, and not DFT (112 atoms): 1 s on one shared H100.", "rev-vdW-DF2 relaxation of a slab in our DFT code, 4 runs (112 atoms): 231 to 380 s each on 16 vCPUs (AMD EPYC, Intel Xeon).", "rev-vdW-DF2 single point on a slab in our DFT code, with a search for lower electronic states, 4 runs (112 to 139 atoms): 101 to 2,082 s each on 16 vCPUs (AMD EPYC, Intel Xeon).", "a search for a fragment's poses with the learned potential PET-MAD (127 atoms): 364 s on 16 vCPUs (AMD EPYC).", "a search for a step's saddles with the learned potential PET-MAD, 2 runs (127 to 139 atoms): 897 to 1,504 s each on 16 vCPUs (AMD EPYC).", "a search for a fragment's poses among spectators with the learned potential PET-MAD (139 atoms): 520 s on 16 vCPUs (AMD EPYC).", "rev-vdW-DF2 search for a saddle and its ends in our DFT code, with the learned potential PET-MAD choosing the steps (139 atoms): 4,645 s on 16 vCPUs (Intel Xeon).", "r²SCAN+rVV10 single point on a slab in our DFT code, with a search for lower electronic states, 2 runs (112 to 139 atoms): 564 to 627 s each on 16 vCPUs (Intel Xeon).", "optB88-vdW single point on a slab in our DFT code, with a search for lower electronic states, 2 runs (112 to 139 atoms): 188 to 215 s each on 16 vCPUs (AMD EPYC, Intel Xeon).", "RPBE single point on a slab in our DFT code, with a search for lower electronic states, 2 runs (112 to 139 atoms): 74 to 387 s each on 16 vCPUs (AMD EPYC, Intel Xeon).", "rev-vdW-DF2 force constants of an adsorbate by finite differences in our DFT code, 5 runs (139 atoms): 1,239 to 4,111 s each on 16 vCPUs (AMD EPYC, Intel Xeon)."]}